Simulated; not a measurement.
{"formula": "Fe3W4N8", "space_group": "C2/m", "property": "orbital make-up of the electronic states", "method": {"name": "r²SCAN, with Löwdin's projections of the states", "program": "our DFT code", "known_error": "In our tests on 61 crystals, our DFT code and VASP agreed within 0.05 eV on a centre and 1 point on a share nine times in ten, but another choice of orbitals often changes a share by 10 to 60% of itself, and typically moves a centre by 0.1 eV, or by 0.3 for an early metal's d and 0.7 for a metal's p."}, "notes": ["Our DFT code projects the states on free atoms' orbitals, made orthogonal by Löwdin's method, and our own script averages over energy, so counts and shares are approximate.", "A shell's centre is the mean energy of the middle 80% of its filled states, over all its element's atoms, and its marks are the means around their 10% and 90% points. Its count includes its share of the bonds, so a formally empty shell has one too.", "What a shell has below the lowest energy that is counted, as in the 2s bands of N, O and F, is left out, so its count can be short.", "Energies are from the Fermi level, and states are counted down to −12 eV. A shell may have gaps between its marks, so its centre is a mean and needn't be a level. Weight in a distant band can pull a mark far out, and the centre too.", "Densities of states are of both spins, and are converged to about 5%, except beside narrow peaks and in dips. Those at the Fermi level are averaged over about 0.1 eV, so beside a steep edge they take in its tail.", "The rest of the states lies in shells that aren't named, such as most elements' outer s, or in no orbital, as between the atoms. Most metals' empty p shells aren't projected on, so their neighbours' counts and shares take in part of that weight.", "These states are calculated without spin–orbit coupling, which would split W 5d.", "The remaining notes are on the crystal's structure and ground state.", "r²SCAN can give a metal moments that are too large, or that the real one lacks, and can choose the wrong order."], "structure": {"cell": {"a": 21.871, "b": 2.884, "c": 4.971, "beta": 101.86}, "sites": [["Fe", "2a", 0, 0, 0], ["Fe", "4i", 0.2516, 0, 0.2529], ["W", "4i", 0.1245, 0, 0.134], ["W", "4i", 0.381, 0, 0.3683], ["N", "4i", 0.0641, 0, 0.7562], ["N", "4i", 0.1833, 0, 0.8518], ["N", "4i", 0.316, 0, 0.6417], ["N", "4i", 0.4362, 0, 0.7632]], "relaxed_in": "r²SCAN", "starting_structure": "a calculated one from the Materials Project"}, "values": {"filled_shells": {"Fe 3d": {"electrons_per_atom": 6.2, "centre_eV": -3.88, "lower_mark_eV": -6.5, "upper_mark_eV": -0.9}, "W 5d": {"electrons_per_atom": 4.0, "centre_eV": -4.14, "lower_mark_eV": -7.5, "upper_mark_eV": -1.0}, "N 2p": {"electrons_per_atom": 4.2, "centre_eV": -4.68, "lower_mark_eV": -7.5, "upper_mark_eV": -1.7}}, "states_at_the_fermi_level_per_eV_per_atom": 0.27, "mean_states_per_eV_per_atom_in_ranges_from_the_fermi_level": {"−1.5 to 0 eV": 0.4, "−0.3 to 0 eV": 0.34, "0 to 0.3 eV": 0.25, "0 to 1.5 eV": 0.33}, "shares_at_the_fermi_level_percent": {"Fe 3d": 57, "N 2p": 22, "W 5d": 18, "the rest": 4}, "states_at_the_fermi_level_per_eV_per_atom_of_its_element": {"Fe 3d": 0.76, "W 5d": 0.18, "N 2p": 0.11}}, "ground_state": {"method": "r²SCAN", "program": "our DFT code", "energy_above_hull_meV_per_atom": 34, "magnetic_order": "ferrimagnetic"}, "notes_on_the_results": {"notes": ["Within 1.5 eV of the Fermi level the density of states, per eV and atom and averaged over about 0.1 eV, is highest (0.53) at −0.55 eV. Within 1.5 eV of the Fermi level it is lowest (0.24) at +0.10 eV."]}, "run_times": {"this_property": ["Our DFT code, r²SCAN single point with density of states (15 atoms, 1,008 k-points, 7,406-point k-mesh for the density of states, spin-polarised): 7.8 min on 16 vCPUs (Intel Xeon)."]}}